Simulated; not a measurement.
{"formula": "Mo2Fe3Ge", "space_group": "R-3m", "property": "magnetocrystalline anisotropy and orbital moments", "method": {"name": "r²SCAN with spin–orbit coupling, in the projected form, by second variation, summed by tetrahedra, without the spins' canting", "program": "dft", "known_error": "On 20 ferromagnetic metals in our tests, given their measured structures and orders, it had the measured easy direction for 16 and the anisotropy constant within a factor of two for 10, but another order can reverse its sign. r²SCAN has no unique form for spins that can tilt. On 60 random magnets with small cells, in the DFT code but with smearing, older PAW data and coarser k-meshes, the spin–orbit part in its multicollinear form, which we trust less, differed from the projected form's by a median of 21%, and had the other sign for 6."}, "notes": ["The anisotropy is for 0 K, and includes the dipolar energy. We haven't tested the orbital moments against measurements.", "The remaining notes are on the crystal's structure and ground state.", "r²SCAN puts the magnetic metals Cr, Fe and Co too low in energy beside many of their compounds, so one that has been made can seem unstable, most of all where that element is among its competing phases.", "r²SCAN can give a metal moments that are too large, or that the real one lacks, and can choose the wrong order."], "structure": {"cell": {"a": 4.767, "c": 12.064}, "sites": [["Mo", "6c", 0, 0, 0.3751], ["Fe", "9d", 0.5, 0, 0.5], ["Ge", "3a", 0, 0, 0]], "relaxed_in": "r²SCAN", "starting_structure": "a calculated one from the Alexandria database"}, "values": {"anisotropy_constant_MJ_per_m3": -2.78, "anisotropy_energy_meV_per_magnetic_atom": -0.46, "easy_plane_at_right_angles_to": "c", "direction_is_clear_of_the_k_point_error": true, "field_that_turns_it_out_of_the_plane_T": 6.1, "spin_magnetisation_T": 1.14, "orbital_moments_μB": {"spins along c": {"Mo": -0.005, "Fe": 0.055, "Ge": 0.003}, "spins along a": {"Mo": -0.002, "Fe": 0.067, "Ge": -0.001}}}, "ground_state": {"method": "r²SCAN", "program": "dft", "energy_above_hull_meV_per_atom": 57, "magnetic_order": "ferromagnetic"}, "notes_on_the_results": {"notes": ["Spin–orbit coupling is added to the collinear state by second variation. In r²SCAN the spin moments within atomic spheres are Mo 0.06, Fe 2.64, Ge −0.06 μB.", "The spins lie in the plane at right angles to c. Along c they cost 0.46 meV per magnetic atom more, so K = −2.78 MJ/m³, to within about 0.03 from the k-points and how they are summed.", "In meV per magnetic atom, the energy along a less that along c is made of −0.391 from spin–orbit coupling in second variation with smearing, +0.001 from removing the smearing and −0.068 from the dipolar fields between the atoms (without a sample's shape). Half the change in each element's spin–orbit energy is Mo −0.368, Fe −0.037, Ge +0.019. That splits what two elements cause together equally between them, and would add up to the first part if second order were exact.", "Orbital moments are means over a site's atoms, projected on orthogonalised (Löwdin) atomic orbitals, in second variation, and positive where parallel to the atom's spin.", "As a magnet it has no easy axis, and so no magnetic hardness.", "The dipolar part is summed over the spin density of the run without spin–orbit coupling. It leaves out each atom's field on itself, taking an atom to be all the points that lie nearest to it. With touching spheres as the atoms, it would be −0.066 meV per magnetic atom, in place of −0.068.", "In its projected form, r²SCAN sees the spin density only along the direction that is being tested, so a tilt of the spins away from that direction has no exchange field. Symmetry lets the spins cant when they lie along some of these directions. The projected form leaves out the energy of that canting, which can exceed the whole anisotropy, and reverse its sign.", "The finest k-mesh has 4,096 points. The directions' energies are summed on it by tetrahedra, which have no smearing but converge more slowly with the k-mesh. The density, the spin and orbital moments and the elements' shares have a Gaussian smearing of 0.1 eV. The PAW data and the cutoff, of 561 eV, are the defaults of the DFT code."]}, "run_times": {"this_property": ["r²SCAN single point (6 atoms, 8×8×8 k-mesh, spin-polarised): 23 s on 4 vCPUs (Intel Xeon).", "NumPy and SciPy, dipolar sum over the spin density: 5 s on 4 vCPUs (Intel Xeon).", "r²SCAN single point with force-theorem magnetic anisotropy, continued from the converged state (6 atoms, 8×8×8 k-mesh, 16×16×16 k-mesh for the non-self-consistent bands, spin-polarised): 4.0 min on 4 vCPUs (Intel Xeon).", "Together these used 18 vCPU-minutes."]}}